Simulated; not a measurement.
{"formula": "V3Ni4Si4", "space_group": "Immm", "property": "orbital make-up of the electronic states", "method": {"name": "r²SCAN, with Löwdin's projections of the states", "program": "our DFT code", "known_error": "In our tests on 61 crystals, our DFT code and VASP agreed within 0.05 eV on a centre and 1 point on a share nine times in ten, but another choice of orbitals often changes a share by 10 to 60% of itself, and typically moves a centre by 0.1 eV, or by 0.3 for an early metal's d and 0.7 for a metal's p."}, "notes": ["Our DFT code projects the states on free atoms' orbitals, made orthogonal by Löwdin's method, and our own script averages over energy, so counts and shares are approximate.", "A shell's centre is the mean energy of the middle 80% of its filled states, over all its element's atoms, and its marks are the means around their 10% and 90% points. Its count includes its share of the bonds, so a formally empty shell has one too.", "Energies are from the Fermi level, and states are counted down to −12 eV, or −17 for V 3d and Si 3p. A shell may have gaps between its marks, so its centre is a mean and needn't be a level. Weight in a distant band can pull a mark far out, and the centre too.", "Densities of states are of both spins, and are converged to about 5%, except beside narrow peaks and in dips. Those at the Fermi level are averaged over about 0.1 eV, so beside a steep edge they take in its tail.", "The rest of the states lies in shells that aren't named, such as most elements' outer s, or in no orbital, as between the atoms. Most metals' empty p shells aren't projected on, so their neighbours' counts and shares take in part of that weight.", "The remaining notes are on the crystal's structure and ground state.", "r²SCAN can give a metal moments that are too large, or that the real one lacks, and can choose the wrong order."], "caution": "The crystal's structure or ground state is in some doubt; see the notes after the results.", "values": {"filled_shells": {"V 3d": {"electrons_per_atom": 4.0, "centre_eV": -1.87, "lower_mark_eV": -5.1, "upper_mark_eV": -0.4}, "Ni 3d": {"electrons_per_atom": 8.9, "centre_eV": -2.69, "lower_mark_eV": -4.5, "upper_mark_eV": -1.2}, "Si 3p": {"electrons_per_atom": 3.1, "centre_eV": -4.19, "lower_mark_eV": -7.0, "upper_mark_eV": -1.4}}, "states_at_the_fermi_level_per_eV_per_atom": 0.38, "mean_states_per_eV_per_atom_in_ranges_from_the_fermi_level": {"−1.5 to 0 eV": 0.74, "−0.3 to 0 eV": 0.43, "0 to 0.3 eV": 0.48, "0 to 1.5 eV": 0.58}, "shares_at_the_fermi_level_percent": {"V 3d": 50, "Ni 3d": 33, "Si 3p": 12, "the rest": 5}, "states_at_the_fermi_level_per_eV_per_atom_of_its_element": {"V 3d": 0.7, "Ni 3d": 0.35, "Si 3p": 0.13}}, "structure": {"cell": {"a": 3.616, "b": 6.351, "c": 11.891}, "sites": [["V", "2a", 0, 0, 0], ["V", "4j", 0.5, 0, 0.3789], ["Ni", "8l", 0, 0.3049, 0.3249], ["Si", "4h", 0, 0.188, 0.5], ["Si", "4i", 0, 0, 0.2228]], "relaxed_in": "r²SCAN", "starting_structure": "a calculated one from the Alexandria database"}, "ground_state": {"method": "r²SCAN", "program": "our DFT code", "energy_above_hull_meV_per_atom": 54, "magnetic_order": "antiferromagnetic"}, "notes_on_the_results": {"notes": ["Within 1.5 eV of the Fermi level the density of states, per eV and atom and averaged over about 0.1 eV, is highest (1.12) at the lower end of that range. Within 1.5 eV of the Fermi level it is lowest (0.35) at −0.10 eV.", "The remaining notes are on the crystal's structure and ground state.", "In its magnetic order, a distortion strains the crystal by up to 0.7% and shifts atoms by up to 0.01 Å, which is averaged out in the structure that is given."]}, "run_times": {"this_property": ["Our DFT code, r²SCAN single point with density of states (22 atoms, 245 k-points, 1,440-point k-mesh for the density of states, spin-polarised): 3.4 min on 16 vCPUs (Intel Xeon)."]}}